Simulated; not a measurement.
{"formula": "Sr2In2O5", "space_group": "C2/m", "property": "lattice thermal conductivity", "of": {"temperature_K": 600}, "method": {"name": "the phonons' Boltzmann equation with three-phonon, four-phonon and isotope scattering, and wave-like tunnelling between branches, on forces from r²SCAN", "program": "The DFT code, phono3py 4.13 and FourPhonon 1.3, with our own scripts for the force constants", "known_error": "In our tests near 300 K, some in PBEsol, crystals that were too anharmonic for this method or had imaginary modes came out at 0.3 to 4 times the measured value."}, "notes": ["The crystal is taken as perfectly ordered, and any mixing of its elements on one kind of site, as in a solid solution, would usually lower the conductivity, and greatly if their masses differ widely.", "Wavevectors q are in the reciprocal axes of the conventional cell.", "The remaining notes are on the crystal's structure and ground state.", "The gap of an oxide of Zn, Cd, In or tetravalent Sn in r²SCAN is often half the real one."], "caution": "Some of these results are doubtful; see the notes after them.", "structure": {"cell": {"a": 11.621, "b": 4.124, "c": 6.694, "beta": 123.84}, "sites": [["Sr", "4i", 0.3756, 0, 0.7252], ["In", "4i", 0.1117, 0, 0.8079], ["O", "2a", 0, 0, 0], ["O", "4i", 0.122, 0, 0.4998], ["O", "4i", 0.3497, 0, 0.0836]], "relaxed_in": "r²SCAN", "starting_structure": "a calculated one from the Alexandria database"}, "values": {"conductivity_W_per_m_K": null}, "ground_state": {"method": "r²SCAN", "program": "dft", "energy_above_hull_meV_per_atom": 87, "magnetic_order": "none"}, "notes_on_the_results": {"notes": ["The conductivity isn't settled, since at 600 K the calculated widths of its phonons are on average 8.2% of their frequencies, and we trust this perturbation theory only up to 8%. The fitted force constants give no imaginary phonon.", "The solution itself came to 2.98 W/(m K), as a mean over directions. That and the figures below may be far off, and count as no values. In our tests, crystals that were too anharmonic mostly came out at 0.4 to 0.9 times their measured conductivities, but CuI at 4 times. The force constants were fitted to the forces in 158 randomly displaced supercells, with Born charges found by perturbation theory with r²SCAN.", "By direction, the solution came to 3.09 W/(m K) along a, 3.09 along b and 2.43 along c, and its principal values are 2.43, 3.09 and 3.43. The lowest lies 2° from c.", "The heat capacity is 2.67 MJ/(m³ K). In displacements as large as classical thermal motion's, the cubic forces are 23% of the harmonic ones. The strongest bonds set that figure, which says little of a loosely held atom. Over all the modes, most of which carry little heat, the phonons' widths are on average 8.2% of their frequencies. Four-phonon collisions make 12% of the scattering of those that carry the heat.", "Half of the heat is carried by phonons below 58 cm⁻¹, and nine tenths below 180, in a spectrum that reaches 606. Half is carried by free paths of over 16 nm, in modes that hold 0.64% of the heat capacity. Half is carried by phonons that are faster than 3.1 km/s, and half by those that live longer than 4.2 ps. These medians follow whichever modes still carry the heat, so more scattering can raise them.", "By frequency, in steps of 50 cm⁻¹ from zero, the shares of the heat are 40, 33, 13, 6, 2 and 1%, with 5% above 300. By branch, counted from the lowest at each wavevector, the first 6 carry 19, 34, 20, 4, 4 and 3%, and the other 21 together 16%.", "These are the 8 modes with the largest shares of the heat on this mesh of 1,170 wavevectors, each with its number of equivalent wavevectors, its frequency, speed and lifetime, and their joint share: branch 2 at q = (0, 1/13, 0), ×2, 23 cm⁻¹, 3.6 km/s, 68 ps, 3.7%; branch 2 at q = (1/5, 0, 0), ×2, 25 cm⁻¹, 3.6 km/s, 65 ps, 3.5%; branch 1 at q = (1/5, 0, −1/9), ×2, 21 cm⁻¹, 3.3 km/s, 60 ps, 2.5%; branch 3 at q = (0, 0, 1/9), ×2, 38 cm⁻¹, 5.7 km/s, 19 ps, 2.4%; branch 3 at q = (1/5, 1/13, −1/9), ×4, 53 cm⁻¹, 5.8 km/s, 9.8 ps, 2.3%; branch 3 at q = (0, 1/13, 1/9), ×4, 53 cm⁻¹, 5.7 km/s, 8.2 ps, 1.9%; branch 1 at q = (1/5, 0, 0), ×2, 21 cm⁻¹, 3.7 km/s, 33 ps, 1.8%; branch 3 at q = (0, 1/13, 0), ×2, 36 cm⁻¹, 5.6 km/s, 13 ps, 1.7%. The modes nearest Γ also stand for the longer waves that the mesh misses, so their shares, and those of the lowest frequencies, depend on the mesh.", "It would be 11% higher without four-phonon scattering, the same with one isotope of each element, and the same by relaxation times, which treat every collision as resisting the flow. Tunnelling between modes gives 20% of it, or 0.60 W/(m K), which is left out of the shares of the heat above. Our own correction for the longest sound waves, which phono3py's mesh samples poorly, gives 11% of the conductivity. In grains of 100 nm, whose walls scatter every phonon, it is 2.38 W/(m K), or 80% as much. That includes 0.60 W/(m K) of tunnelling, which was calculated again with the walls' scattering added to the modes' widths. Of the heat in those grains, tunnelling aside, half is carried below 75 cm⁻¹ and nine tenths below 209, and the lowest three branches carry 65%. With tunnelling, the conductivity within such a grain is 2.46 W/(m K) along a, 2.48 along b and 1.95 along c. Tunnelling isn't calculated again for the mean values without four-phonon scattering and with one isotope of each element, but is held at 0.60 W/(m K).", "By the fitted force constants, the lowest optical mode at Γ is 104 cm⁻¹, with 72% of its kinetic energy on Sr and 26% on In; and the lowest mode of the waves that double the cell, at q = (0, 0, 1/2), is 58 cm⁻¹, moving the atoms mostly along a, with 50% of its kinetic energy on In, 34% on Sr and 16% on O. A mode can be low because its atoms are heavy, so these shares needn't show which atom is held most loosely.", "At 600 K its phonons are strongly damped. Heat then also shifts their frequencies, which is left out, and can change the value by a third or more.", "A separate calculation of its harmonic spectrum, by frozen waves, found no imaginary mode at its own wavevectors.", "The remaining notes are on the crystal's structure and ground state.", "Another structure of this formula, a measured one (COD 2002271) in space group Ima2, lies 41 meV per atom below the crystal."]}, "run_times": {"this_property": ["Drawing of randomly displaced supercells: 1 s on 4 vCPUs (Intel Xeon).", "r²SCAN single point, 162 runs: from 7 s (27 atoms, 4 k-points) to 34 s (45 atoms, 2×2×2 k-mesh) on 4 vCPUs (AMD EPYC), summing to 43 min.", "r²SCAN DFPT permittivity and Born charges with their ground state (9 atoms, 120 k-points, further k-points of its own for the field's response): 19 s on 16 vCPUs (AMD EPYC).", "phono3py and FourPhonon, phonon Boltzmann transport with three-phonon scattering and randomly sampled four-phonon processes, after a fit of force constants to given forces (9 atoms, 1,170 three-phonon q-points): 4.3 min on 16 vCPUs (Intel Xeon).", "Together these used 4.1 vCPU-hours."]}}